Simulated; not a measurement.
{"formula": "La3AlVS7", "space_group": "P6_3", "property": "infrared spectrum", "method": {"name": "r²SCAN, from the harmonic vibrations at Γ and the Born charges, with those charges from Berry phases, and with the electronic permittivity in HSE06", "program": "dft", "known_error": "In our tests of r²SCAN on 200 measured infrared and Raman lines of 41 crystals, half of the frequencies were within 1.6% and nine in ten within 7%, soft ones worst, but no intensity was compared with a measurement; none of those tests was on a magnet."}, "notes": ["By symmetry, the optical modes are 12E2, seen in Raman spectra alone; 11A + 11E1, seen in both Raman and infrared spectra; and 12B, seen in neither.", "Only a few kinds of bond are examined in naming a mode's motion, so it may also stretch others.", "The lines are at their harmonic, transverse frequencies. Stability away from Γ wasn't calculated. Intensities are areas, averaged over directions and for a mole of the formula as it's written. A relative one has the largest as 100, and is null where symmetry forbids the line. Brackets give the direction of the field that is absorbed. Only the main shares of the kinetic energy are given.", "The remaining notes are on the crystal's structure and ground state.", "r²SCAN can choose the wrong magnetic order, or give one to a crystal that really has none."], "caution": "Some of these results are doubtful; see the notes after them.", "values": {"infrared_active_lines": 22, "strongest_line_cm-1": 247, "its_intensity_km_per_mol": 1312, "total_intensity_km_per_mol": 5552, "highest_polar_longitudinal_frequency_cm-1": 490, "lines": [{"frequency_cm-1": 52, "symmetry": "A (∥ c)", "relative_intensity": 0, "raman_active": true, "kinetic_energy": "La 84%"}, {"frequency_cm-1": 76, "symmetry": "E2", "relative_intensity": null, "raman_active": true, "kinetic_energy": "La 88%"}, {"frequency_cm-1": 76, "symmetry": "E1 (⊥ c)", "relative_intensity": 0, "raman_active": true, "kinetic_energy": "La 90%"}, {"frequency_cm-1": 81, "symmetry": "B", "relative_intensity": null, "raman_active": false, "kinetic_energy": "La 90%"}, {"frequency_cm-1": 88, "symmetry": "E2", "relative_intensity": null, "raman_active": true, "kinetic_energy": "La 83%"}, {"frequency_cm-1": 91, "symmetry": "B", "relative_intensity": null, "raman_active": false, "kinetic_energy": "La 80%"}, {"frequency_cm-1": 91, "symmetry": "A (∥ c)", "relative_intensity": 16, "raman_active": true, "kinetic_energy": "S 47%, V 34%, La 18%"}, {"frequency_cm-1": 104, "symmetry": "E1 (⊥ c)", "relative_intensity": 7, "raman_active": true, "kinetic_energy": "La 81%"}, {"frequency_cm-1": 110, "symmetry": "E2", "relative_intensity": null, "raman_active": true, "kinetic_energy": "La 84%"}, {"frequency_cm-1": 127, "symmetry": "E1 (⊥ c)", "relative_intensity": 10, "raman_active": true, "kinetic_energy": "S 48%, V 32%"}, {"frequency_cm-1": 140, "symmetry": "B", "relative_intensity": null, "raman_active": false, "kinetic_energy": "La 97%"}, {"frequency_cm-1": 146, "symmetry": "E1 (⊥ c)", "relative_intensity": 67, "raman_active": true, "kinetic_energy": "S 43%, La 39%, Al 17%"}, {"frequency_cm-1": 147, "symmetry": "E2", "relative_intensity": null, "raman_active": true, "kinetic_energy": "S 57%, Al 27%, La 16%", "motion": "shifts AlS₄ groups"}, {"frequency_cm-1": 155, "symmetry": "A (∥ c)", "relative_intensity": 27, "raman_active": true, "kinetic_energy": "S 64%, La 28%", "motion": "shifts AlS₄ groups"}, {"frequency_cm-1": 171, "symmetry": "A (∥ c)", "relative_intensity": 2, "raman_active": true, "kinetic_energy": "La 89%"}, {"frequency_cm-1": 171, "symmetry": "B", "relative_intensity": null, "raman_active": false, "kinetic_energy": "S 56%, V 41%"}, {"frequency_cm-1": 173, "symmetry": "E2", "relative_intensity": null, "raman_active": true, "kinetic_energy": "S 53%, V 44%"}, {"frequency_cm-1": 177, "symmetry": "B", "relative_intensity": null, "raman_active": false, "kinetic_energy": "S 84%", "motion": "turns AlS₄ groups"}, {"frequency_cm-1": 188, "symmetry": "E2", "relative_intensity": null, "raman_active": true, "kinetic_energy": "S 80%", "motion": "turns AlS₄ groups"}, {"frequency_cm-1": 193, "symmetry": "A (∥ c)", "relative_intensity": 4, "raman_active": true, "kinetic_energy": "S 86%", "motion": "turns AlS₄ groups"}, {"frequency_cm-1": 194, "symmetry": "B", "relative_intensity": null, "raman_active": false, "kinetic_energy": "S 58%, La 20%", "motion": "shifts AlS₄ groups"}, {"frequency_cm-1": 197, "symmetry": "E1 (⊥ c)", "relative_intensity": 5, "raman_active": true, "kinetic_energy": "S 91%"}, {"frequency_cm-1": 208, "symmetry": "E1 (⊥ c)", "relative_intensity": 4, "raman_active": true, "kinetic_energy": "S 96%"}, {"frequency_cm-1": 213, "symmetry": "A (∥ c)", "relative_intensity": 1, "raman_active": true, "kinetic_energy": "S 88%"}, {"frequency_cm-1": 216, "symmetry": "E2", "relative_intensity": null, "raman_active": true, "kinetic_energy": "S 94%", "motion": "bends AlS₄ groups"}, {"frequency_cm-1": 221, "symmetry": "E1 (⊥ c)", "relative_intensity": 13, "raman_active": true, "kinetic_energy": "S 92%", "motion": "bends AlS₄ groups"}, {"frequency_cm-1": 226, "symmetry": "E2", "relative_intensity": null, "raman_active": true, "kinetic_energy": "S 86%"}, {"frequency_cm-1": 242, "symmetry": "B", "relative_intensity": null, "raman_active": false, "kinetic_energy": "S 97%"}, {"frequency_cm-1": 243, "symmetry": "E2", "relative_intensity": null, "raman_active": true, "kinetic_energy": "S 78%, V 17%"}, {"frequency_cm-1": 247, "symmetry": "E1 (⊥ c)", "relative_intensity": 100, "raman_active": true, "kinetic_energy": "S 82%"}, {"frequency_cm-1": 252, "symmetry": "A (∥ c)", "relative_intensity": 31, "raman_active": true, "kinetic_energy": "S 51%, V 46%", "motion": "stretches V–S"}, {"frequency_cm-1": 259, "symmetry": "E2", "relative_intensity": null, "raman_active": true, "kinetic_energy": "S 81%, V 16%", "motion": "stretches V–S"}, {"frequency_cm-1": 260, "symmetry": "B", "relative_intensity": null, "raman_active": false, "kinetic_energy": "S 89%"}, {"frequency_cm-1": 261, "symmetry": "A (∥ c)", "relative_intensity": 1, "raman_active": true, "kinetic_energy": "S 79%", "motion": "bends AlS₄ groups"}, {"frequency_cm-1": 264, "symmetry": "E1 (⊥ c)", "relative_intensity": 12, "raman_active": true, "kinetic_energy": "S 85%", "motion": "stretches V–S"}, {"frequency_cm-1": 276, "symmetry": "E2", "relative_intensity": null, "raman_active": true, "kinetic_energy": "S 95%"}, {"frequency_cm-1": 279, "symmetry": "B", "relative_intensity": null, "raman_active": false, "kinetic_energy": "S 70%, V 26%", "motion": "stretches V–S"}, {"frequency_cm-1": 281, "symmetry": "A (∥ c)", "relative_intensity": 14, "raman_active": true, "kinetic_energy": "S 94%", "motion": "stretches V–S"}, {"frequency_cm-1": 284, "symmetry": "B", "relative_intensity": null, "raman_active": false, "kinetic_energy": "S 86%", "motion": "stretches V–S"}, {"frequency_cm-1": 300, "symmetry": "E1 (⊥ c)", "relative_intensity": 2, "raman_active": true, "kinetic_energy": "S 72%, V 25%", "motion": "stretches V–S"}, {"frequency_cm-1": 352, "symmetry": "A (∥ c)", "relative_intensity": 1, "raman_active": true, "kinetic_energy": "S 99%", "motion": "stretches Al–S symmetrically"}, {"frequency_cm-1": 354, "symmetry": "B", "relative_intensity": null, "raman_active": false, "kinetic_energy": "S 98%", "motion": "stretches Al–S symmetrically"}, {"frequency_cm-1": 425, "symmetry": "E1 (⊥ c)", "relative_intensity": 64, "raman_active": true, "kinetic_energy": "Al 59%, S 40%", "motion": "stretches Al–S antisymmetrically"}, {"frequency_cm-1": 441, "symmetry": "E2", "relative_intensity": null, "raman_active": true, "kinetic_energy": "Al 59%, S 40%", "motion": "stretches Al–S antisymmetrically"}, {"frequency_cm-1": 469, "symmetry": "A (∥ c)", "relative_intensity": 40, "raman_active": true, "kinetic_energy": "Al 62%, S 38%", "motion": "stretches Al–S antisymmetrically"}, {"frequency_cm-1": 474, "symmetry": "B", "relative_intensity": null, "raman_active": false, "kinetic_energy": "Al 63%, S 37%", "motion": "stretches Al–S antisymmetrically"}]}, "structure": {"cell": {"a": 10.173, "c": 6.148}, "sites": [["La", "6c", 0.144, 0.3753, 0], ["Al", "2b", "1/3", "2/3", 0.4225], ["V", "2a", 0, 0, 0.3128], ["S", "2b", "1/3", "2/3", 0.7837], ["S", "6c", 0.0894, 0.2274, 0.5653], ["S", "6c", 0.1008, 0.5798, 0.2787]], "relaxed_in": "r²SCAN", "starting_structure": "a calculated one from the Materials Project"}, "ground_state": {"method": "r²SCAN", "program": "dft", "energy_above_hull_meV_per_atom": 0, "magnetic_order": "antiferromagnetic"}, "notes_on_the_results": {"notes": ["The field's k-mesh was a little too coarse. So HSE06's response is corrected by half of the change that PBEsol+U shows from that mesh to a converged one, since HSE06's electronic permittivity changed by about that share in our tests. Uncorrected, the mean electronic permittivity is 5.96. In our tests HSE06's electronic permittivity was 5% below the measured one in MnO, and 7 to 25% below PBEsol+U's in four oxides.", "The Born charges, as means over directions and each element's atoms, are 4.30 for La, 2.57 for Al, 0.76 for V and −2.32 for S. A line's dipole needn't follow from the mean Born charges, since their principal values run from 3.32 to 5.60 for La, from 0.39 to 1.49 for V and from −3.06 to −1.74 for S.", "The remaining notes are on the crystal's structure and ground state.", "Without a U, the gap in r²SCAN of a compound with moments on an open d shell can be several times too narrow."]}, "run_times": {"this_property": ["r²SCAN finite-difference Γ-point phonons with their ground state (24 atoms, 45 k-points, spin-polarised): 27 min on 16 vCPUs (AMD EPYC).", "r²SCAN single point with Berry-phase polarisation, 25 runs (24 atoms, 45 k-points, spin-polarised): 2.0 to 4.5 min each on 16 vCPUs, summing to 70 min.", "HSE06 single point (24 atoms, 12 k-points, spin-polarised): 63 s on 16 vCPUs (AMD EPYC).", "HSE06 DFPT permittivity and Born charges with their ground state (24 atoms, 12 k-points, spin-polarised): 28 min on 32 vCPUs (AMD EPYC).", "PBEsol+U single point (24 atoms, 36 k-points, spin-polarised): 31 s on 4 vCPUs (AMD EPYC).", "PBEsol+U single point (24 atoms, 96 k-points, spin-polarised): 30 s on 16 vCPUs (AMD EPYC).", "PBEsol+U single point with band energies, 3 runs (24 atoms, 96 k-points, spin-polarised): from 47 s (bands at 32 k-points) to 1.8 min (bands at 84 k-points) on 16 vCPUs (AMD EPYC), summing to 4.1 min.", "PBEsol+U DFPT permittivity and Born charges with their ground state, 2 runs (24 atoms, spin-polarised): 2.2 min (12 k-points) and 8.0 min (45 k-points, 96-point k-mesh for the field's response in a reduced basis) on 16 vCPUs (AMD EPYC).", "Together these used 45 vCPU-hours."]}}